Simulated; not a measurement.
{"formula": "Rb5UF9", "space_group": "Cmc2_1", "property": "Bader charges", "method": {"name": "r²SCAN+U (U = 1 eV on uranium), with Bader's analysis of the density", "program": "our DFT code", "known_error": "In our tests on over 100 crystals, our DFT code's and VASP's mean charges of an element differed by 0.01 e in the median, and by about 0.3 e at most, in perchlorates, where our DFT code's match a calculation with all the electrons."}, "notes": ["Sites are numbered by element in the order of the structure's list, and are given only where an element's atoms differ by 0.05 e or more.", "A Bader charge is not an oxidation state: in a salt it's usually smaller, and in an alloy it also counts how the atoms share the space.", "Our own script averages the atoms' charges, and gives any maximum of the density on a bond between two like atoms of a non-metal or metalloid to those atoms.", "The values leave out spin–orbit coupling.", "The remaining notes are on the crystal's structure and ground state.", "The ground state's moments on uranium are the spins alone, without the orbital moments that spin–orbit coupling brings. The real moments on uranium, and their order, may be quite different, or they may vanish.", "In our tests on UO₂, CeO₂ and CeF₃, the gap in r²SCAN+U was about 1 to 3 eV too narrow (against the measured gaps in Chen and Kaltsoyannis, J. Phys. Chem. C 126, 11426, 2022; Lukens et al., Chemical Science, 2023; and Itoh et al., Journal of Luminescence, 2009).", "With spin–orbit coupling a gap in r²SCAN+U is usually too narrow, so it needn't be nearer the real one than the gap without.", "r²SCAN+U can choose the wrong magnetic order, or give one to a crystal that really has none."], "caution": "The crystal's structure or ground state is in some doubt; see the notes after the results.", "structure": {"cell": {"a": 8.208, "b": 13.22, "c": 10.866}, "sites": [["Rb", "4a", 0, 0.077, 0], ["Rb", "8b", 0.2453, 0.1397, 0.344], ["Rb", "8b", 0.2459, 0.397, 0.1922], ["U", "4a", 0, 0.3359, 0.5399], ["F", "4a", 0, 0.0196, 0.2528], ["F", "4a", 0, 0.1542, 0.5168], ["F", "4a", 0, 0.2541, 0.7349], ["F", "4a", 0, 0.3005, 0.3378], ["F", "4a", 0, 0.4505, 0.6948], ["F", "8b", 0.173, 0.461, 0.4672], ["F", "8b", 0.2394, 0.2174, 0.0607]], "relaxed_in": "r²SCAN+U (U = 1 eV on uranium)", "starting_structure": "a guess, made by putting other elements into another crystal's structure, and relaxing or resizing it with learned potentials"}, "values": {"mean_charges_e": {"Rb": 0.9, "U": 2.87, "F": -0.82}, "charges_of_unlike_sites_e": {"F1": -0.88, "F2": -0.83, "F3": -0.83, "F4": -0.8, "F5": -0.8, "F6": -0.82, "F7": -0.8}, "mean_basin_volumes_Å3": {"Rb": 25.2, "U": 15.7, "F": 16.2}}, "ground_state": {"method": "r²SCAN+U", "program": "our DFT code", "energy_above_hull_meV_per_atom": 0, "magnetic_order": "ferromagnetic", "kind_of_order_is_decided_in_this_method": false}, "notes_on_the_results": {"notes": ["The basins leave out 3% of the cell, where the density is under 0.001 electrons per bohr³.", "The remaining notes are on the crystal's structure and ground state.", "The magnetic order is undecided, since the lowest states are too close to rank with confidence."]}, "run_times": {"this_property": ["Our DFT code, r²SCAN+U single point with Bader charges (30 atoms, 72 k-points, spin-polarised): 2.1 min on 16 vCPUs (Intel Xeon)."]}}